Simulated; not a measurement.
{"formula": "BaTi6O11", "space_group": "Cmc2_1", "property": "refractive index and optical absorption", "method": {"name": "r²SCAN+U by independent particles, moved to HSE06's gap, without excitons, local fields, phonons or spin–orbit coupling", "program": "dft", "known_error": "We have no test on magnets, and in our tests on 54 other crystals with direct gaps over 1.2 eV, it missed the refractive index measured below the gap by 3% on average."}, "notes": ["In a magnet one shift for all transitions is crude, and those within an ion's own shell, which colour many such crystals, are missing.", "HSE06 can hold up moments and open a false gap in a compound that is really a metal, as many with one d electron or a mixed valence are.", "The onsets share the error of HSE06's gap. In our tests on seven magnetic oxides of Ti or V, HSE06's gap was 0.9 to 2.2 eV wider than the measured one.", "Coordinates of k are in the reciprocal axes of the conventional cell.", "The remaining notes are on the crystal's structure and ground state.", "r²SCAN+U can choose the wrong magnetic order, or give one to a crystal that really has none.", "A U can give moments to a compound with one d electron that really has none, as it does the metal SrVO₃, and VO₂, whose ions really pair."], "structure": {"cell": {"a": 11.847, "b": 10.112, "c": 14.194}, "sites": [["Ba", "4a", 0, 0.0724, -0.0043], ["Ba", "4a", 0, 0.4052, 0.1708], ["Ti", "4a", 0, 0.2672, 0.5764], ["Ti", "4a", 0, 0.4097, 0.9107], ["Ti", "8b", 0.1279, 0.1762, 0.7572], ["Ti", "8b", 0.1243, 0.3166, 0.3943], ["Ti", "8b", 0.233, 0.0645, 0.2285], ["Ti", "8b", 0.2423, 0.2525, 0.0749], ["Ti", "8b", 0.2446, 0.4313, 0.9264], ["O", "4a", 0, 0.1298, 0.6745], ["O", "4a", 0, 0.2488, 0.8381], ["O", "4a", 0, 0.2592, 0.3253], ["O", "4a", 0, 0.4109, 0.4817], ["O", "8b", 0.1304, 0.1683, 0.498], ["O", "8b", 0.1241, 0.3371, 1.0016], ["O", "8b", 0.1297, 0.4981, 0.3318], ["O", "8b", 0.1364, 0.1514, 0.1491], ["O", "8b", 0.1373, 0.3407, 0.6605], ["O", "8b", 0.1446, 0.0133, 0.8294], ["O", "8b", 0.2512, 0.1047, 0.6681], ["O", "8b", 0.2432, 0.3984, 0.4844], ["O", "8b", 0.2514, 0.2178, 0.3253]], "relaxed_in": "r²SCAN+U (U = 1.4 eV on Ti)", "starting_structure": "a calculated one from the Materials Project"}, "values": {"refractive_index_at_long_wavelengths": 2.63, "electronic_permittivity": 6.9, "refractive_index_at_589_nm": 2.62, "refractive_index_at_589_nm_by_polarisation": {"along a": 2.94, "along b": 2.36, "along c": 2.66}, "birefringence_at_long_wavelengths": 0.203, "birefringence_at_589_nm": 0.582, "abbe_number": null, "onset_of_direct_absorption_at_1_per_μm_eV": 1.31, "onset_above_band_gap_eV": 0.08, "onset_of_direct_absorption_at_10_per_μm_eV": 1.69, "direct_absorption_at_589_nm_per_μm": 35, "efficiency_of_an_ideal_solar_cell_0.5_μm_thick_by_direct_absorption_percent": 30.8}, "ground_state": {"method": "r²SCAN+U", "program": "dft", "energy_above_hull_meV_per_atom": 24, "magnetic_order": "antiferromagnetic"}, "notes_on_the_results": {"notes": ["Every transition is moved up by 0.58 eV, which makes the least direct gap 1.23 eV, as in HSE06. That is also its band gap.", "The transition across r²SCAN+U's least direct gap, at the zone-boundary point k = (1, 0, 0), is weak: its Kane energy 2|p|²/m is 0.02 eV, as a mean over polarisations (0.06 along a, 0.00 along b and 0.00 along c). No transition at that point up to 3.0 eV higher has a mean Kane energy of 1 eV.", "Some polarisation reaches 1 per μm at 1.23 eV, and at 1.36 eV all of them do, a spread of 0.13 eV. By axis, it is first reached at 1.23 eV along a, 1.36 eV along b and 1.31 eV along c. In between, the strongest absorption falls back to 1.6 per μm, at 1.33 eV.", "Up to 8 eV, the mean ε₂, smoothed by 0.1 eV, has a peak of 8.7 at 2.0 eV.", "Light of 589 nm lies above the direct gap, so the index there is the real part of a complex one, which we haven't tested and which can change fast with the wavelength. The mean index doesn't rise from 656 nm to 486, where it is 3.15 and 1.56, so it has no Abbe number.", "Sunlight (AM1.5G) offers 38.6 mA/cm² above the band gap of 1.23 eV, of which a film 500 nm thick on a mirror, with no reflection at its front, absorbs 35.9. With only the radiative loss of a perfect absorber with that gap, a film's efficiency would be 30.8%."]}, "run_times": {"this_property": ["HSE06 single point with band energies (72 atoms, 8 k-points, bands at 1 k-point, spin-polarised): 4.0 min on 32 vCPUs (Intel Xeon).", "r²SCAN+U single point with independent-particle optics (72 atoms, 48 k-points, 24-point k-mesh for the optics, 628 bands, k·p interpolation between the k-points, spin-polarised): 7.1 min on 16 vCPUs (AMD EPYC).", "r²SCAN+U single point with independent-particle optics (72 atoms, 48 k-points, 1 k-point for the optics, 228 empty bands, spin-polarised): 17 min on 16 vCPUs (AMD EPYC).", "Together these used 8.5 vCPU-hours."]}}